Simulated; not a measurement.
{"reaction": "GeMe3I → GeMe2I + Me", "what": "Loss of Me from iodotrimethylgermane as a radical, in the gas", "ligands": {"Me": "methyl"}, "about": "Each species is calculated as one uncharged molecule in vacuum, in its lowest form found, whatever its form in a real solid, liquid or vapour. Molecules are chosen to fill series, and some have never been made.", "series": ["Loss of Me from MMe3I as a radical, in the gas", "Loss of X from GeIX3 as a radical, in the gas", "Loss of Me from GeMe3Z as a radical, in the gas"], "method": {"program": "The DFT code, in Gaussian basis sets, with all electrons and scalar relativity (X2C).", "structures": "Shapes, conformers and spins were searched with the learned potential OrbMol-v2. The lowest few of each spin were then relaxed in PBE0-D3(BJ), which also gave the harmonic vibrations. That used x2c-TZVPPall on C and H, and the energies' basis on other atoms.", "energies": "Single points on those structures, each with a search for lower electronic states, in x2c-TZVPPall (quadruple zeta from K on) with added diffuse functions, and with no counterpoise correction. Open shells are unrestricted, and so is a singlet where that lowers it. Each species has the spin that is lowest in ωB97M-V, which is the main method. ωB97M(2) is a double hybrid.", "CCSD(T)": "On restricted Hartree–Fock orbitals, in x2c-TZVPPall, plus MP2's change on going to x2c-QZVPPall with added diffuse functions. Hf to Hg instead have cc-pwCVTZ-PP and cc-pwCVQZ-PP, with core potentials. The valence is correlated, with any shells just under it, and the rest is frozen. It isn't extrapolated to a complete basis.", "thermal_terms": "An ideal gas at 1 bar, of rigid rotors with PBE0-D3(BJ)'s unscaled harmonic vibrations. The entropy of modes under about 100 cm⁻¹ is damped by Grimme's formula. Only one conformer counts, so entropies and free energies of floppy molecules are rough. All the methods share these terms, and the spin–orbit shift.", "charges_and_bond_orders": "Intrinsic charges and spin populations come from the DFT code's own form of intrinsic atomic orbitals, and bond orders are Wiberg–Mayer indices in similar orbitals.", "spin_orbit_coupling": "Its shift is that of self-consistent two-component PBE0, in a triple-zeta basis with spin–orbit core potentials on heavy atoms. A light degenerate radical has its first-order lowering instead, and a free F, Cl or Br atom has its hydride's shift plus that lowering (an atom's from the DFT code's built-in PBE atom)."}, "check_against_measurements": "On 36 measured main-group bond enthalpies (nearly all to H, halogens or alkyls, and none of them to Ga or In), ωB97M-V is off by a mean of 10 kJ/mol (3.1%), and passes the marks that were set beforehand. Its changes between like molecules are 18% off, and 40 of the 40 clear ones have the right sign. The other methods' mean errors are PBE0-D3(BJ) 4.7% on 39, r²SCAN-D4 5.4% on 39, ωB97M(2) 3.3%, CCSD(T) 3.3% on 38. Cases that the two ωB97M functionals were probably fitted to don't count for those.", "check_of_the_search": "Of 139 random reactions that were searched again, with 2.5 times the effort and other random starts, 0 of 263 species and 2 of 32 saddles came out over 4 kJ/mol lower. The largest fall in a barrier was 41 kJ/mol (13%). The reaction enthalpies moved by a mean of 0.1 kJ/mol (0.04%). That leaves out 1 whose repeat hadn't ended.", "products_less_reactants": {"enthalpy_at_298_K_kJ_per_mol": {"ωB97M-V": 327.4, "PBE0-D3(BJ)": 318.5, "r²SCAN-D4": 300.0, "ωB97M(2)": 335.8, "CCSD(T)": 331.4}, "agreement": "The 5 values agree on its sign. They span 36 kJ/mol, or 11% of ωB97M-V's.", "its_parts_kJ_per_mol": {"ωB97M-V electronic energy": 343.6, "spin–orbit shift": -0.6, "PBE0-D3(BJ) zero-point energy": -20.5, "heating to 298 K": 4.9}, "PBE0-D3(BJ)_entropy_at_298_K_J_per_mol_K": 172, "ωB97M-V_Gibbs_energy_at_1_bar_kJ_per_mol": {"298 K": 276, "500 K": 241, "700 K": 206}, "D3(BJ)_dispersion's_part_of_PBE0's_value_kJ_per_mol": 8.5}, "the_broken_bond_in_PBE0-D3(BJ)": {"ligand": "Me", "distances_Å": {"Ge–C": 1.942}, "bond_order": 0.92, "relaxed_force_constant_N_per_m": 262, "ligand's_intrinsic_charge_e": -0.22, "ligand's_Bader_charge_e": -0.35, "electronic_energy_to_part_the_unrelaxed_fragments_kJ_per_mol": 366, "their_relaxation_afterwards_kJ_per_mol": {"the rest": -1, "the ligand": -31}}, "ceilings_on_the_rate": {"method": "A rough ceiling, as no path was searched: the equilibrium constant, times the rate at which the two products would rejoin if every collision of hard spheres 5 Å across did so, and at most kT/h. A barrier to rejoining, a change of spin or the need to line up makes the real rate lower, perhaps by powers of ten. It's the forward rate alone, in the high-pressure limit, so a small molecule at a reactor's pressure can be far slower, and a surface far faster. The rates aren't checked against measurements, and an error of 10 kJ/mol changes one 8-fold at 300 °C. The methods share their entropies, whose error can be tenfold too, and isn't in the spread.", "200 °C": {"log10_of_the_rate_per_s": {"ωB97M-V": -17.1, "PBE0-D3(BJ)": -16.1, "r²SCAN-D4": -14.1, "ωB97M(2)": -18.1, "CCSD(T)": -17.6}, "spread_across_methods_in_powers_of_ten": 3.9, "in_ωB97M-V": {"set_by": "the products' parting", "ΔH_kJ_per_mol": 328, "log10_of_the_prefactor_of_exp(−ΔH/RT)_per_s": 19.0}}, "300 °C": {"log10_of_the_rate_per_s": {"ωB97M-V": -10.9, "PBE0-D3(BJ)": -10.0, "r²SCAN-D4": -8.4, "ωB97M(2)": -11.6, "CCSD(T)": -11.2}, "spread_across_methods_in_powers_of_ten": 3.3, "in_ωB97M-V": {"set_by": "the products' parting", "ΔH_kJ_per_mol": 327, "log10_of_the_prefactor_of_exp(−ΔH/RT)_per_s": 19.0}}, "400 °C": {"log10_of_the_rate_per_s": {"ωB97M-V": -6.5, "PBE0-D3(BJ)": -5.8, "r²SCAN-D4": -4.3, "ωB97M(2)": -7.1, "CCSD(T)": -6.8}, "spread_across_methods_in_powers_of_ten": 2.8, "in_ωB97M-V": {"set_by": "the products' parting", "ΔH_kJ_per_mol": 327, "log10_of_the_prefactor_of_exp(−ΔH/RT)_per_s": 18.9}}}, "species": [{"species": "GeMe3I", "name": "iodotrimethylgermane", "formula": "C3H9GeI", "spin": "singlet", "starts_relaxed": {"by the learned potential": 16, "by DFT, until clearly higher": 1}, "in_PBE0-D3(BJ)": {"bonds_to_the_centre": [{"ligand": "Me", "count": 3, "distances_Å": {"Ge–C": 1.941}, "bond_order": 0.92, "relaxed_force_constant_N_per_m": 263, "ligand's_intrinsic_charge_e": -0.22}, {"ligand": "I", "count": 1, "distances_Å": {"Ge–I": 2.548}, "bond_order": 0.9, "relaxed_force_constant_N_per_m": 149, "ligand's_intrinsic_charge_e": -0.26}], "angles_degrees": {"C–Ge–C": [112], "C–Ge–I": [106, 107]}, "centre's_charge_e": {"intrinsic": 0.91, "Bader": 1.51}, "dipole_moment_D": 3.04, "highest_filled_level_eV": -7.14, "orbital_gap_eV": 6.7, "zero_point_energy_kJ_per_mol": 291.1, "entropy_at_298_K_J_per_mol_K": 400, "strongest_harmonic_infrared_bands_[cm⁻¹,km/mol]": [[235, 29], [619, 41], [848, 134], [857, 60], [1260, 32]], "atoms_Å": "Ge 0.000 0.000 0.000; C 0.074 0.156 1.933; H -0.537 -0.617 2.396; H 1.102 0.048 2.279; H -0.302 1.136 2.235; C 1.165 1.276 -0.887; H 0.825 2.292 -0.677; H 1.147 1.111 -1.964; H 2.187 1.161 -0.529; C -1.819 0.068 -0.676; H -2.424 -0.703 -0.201; H -2.252 1.047 -0.457; H -1.825 -0.091 -1.753; I 0.895 -2.316 -0.571"}}, {"species": "GeMe2I", "name": "iododimethylgermanium", "formula": "C2H6GeI", "spin": "doublet", "⟨S²⟩_in_ωB97M-V": 0.752, "starts_relaxed": {"by the learned potential": 16, "by DFT, until clearly higher": 1}, "in_PBE0-D3(BJ)": {"bonds_to_the_centre": [{"ligand": "Me", "count": 2, "distances_Å": {"Ge–C": 1.96}, "bond_order": 0.94, "relaxed_force_constant_N_per_m": 232, "ligand's_intrinsic_charge_e": -0.2}, {"ligand": "I", "count": 1, "distances_Å": {"Ge–I": 2.543}, "bond_order": 1.01, "relaxed_force_constant_N_per_m": 148, "ligand's_intrinsic_charge_e": -0.2}], "angles_degrees": {"C–Ge–C": [111], "C–Ge–I": [107]}, "centre's_charge_e": {"intrinsic": 0.59, "Bader": 1.05}, "centre's_intrinsic_spin_population": 0.74, "dipole_moment_D": 2.7, "highest_filled_level_eV": -5.9, "orbital_gap_eV": 3.0, "zero_point_energy_kJ_per_mol": 192.3, "entropy_at_298_K_J_per_mol_K": 377, "strongest_harmonic_infrared_bands_[cm⁻¹,km/mol]": [[233, 23], [556, 18], [591, 23], [788, 20], [851, 50]], "atoms_Å": "Ge 0.000 0.000 0.000; C 0.891 0.117 -1.742; H 0.193 -0.177 -2.526; H 1.207 1.150 -1.903; H 1.762 -0.535 -1.762; C -1.495 1.262 0.119; H -1.119 2.266 -0.086; H -1.933 1.235 1.114; H -2.251 0.997 -0.622; I 1.701 0.675 1.765"}}, {"species": "Me", "name": "methyl radical", "formula": "CH3", "smiles": "[CH3]", "spin": "doublet", "⟨S²⟩_in_ωB97M-V": 0.753}], "run_times": ["search over shapes, conformers and spins, with the learned potential OrbMol-v2, 3 runs (4 to 14 atoms): 14 to 46 s each on 4 vCPUs (AMD EPYC).", "PBE0-D3(BJ) relaxations and vibrations, in the DFT code (14 atoms): 133 s on 8 vCPUs (AMD EPYC).", "single points in four functionals, with PBE0's charges and bond orders, in the DFT code (14 atoms): 75 s on 8 vCPUs (AMD EPYC).", "PBE0-D3(BJ) relaxations and vibrations, in the DFT code, 2 runs (4 to 10 atoms): 14 to 337 s each on 4 vCPUs (AMD EPYC, Intel Xeon).", "single points in four functionals, with PBE0's charges and bond orders, in the DFT code, 2 runs (4 to 10 atoms): 15 to 100 s each on 4 vCPUs (AMD EPYC).", "PBE0 single points without and with spin–orbit coupling, in the DFT code, 3 runs (4 to 14 atoms): 3 to 37 s each on 4 vCPUs (AMD EPYC).", "CCSD(T) in a triple-zeta basis, and MP2 in a quadruple-zeta one, in the DFT code, 2 runs (10 to 14 atoms): 81 to 195 s each on 16 vCPUs (AMD EPYC).", "CCSD(T) in a triple-zeta basis, and MP2 in a quadruple-zeta one, in the DFT code (4 atoms): 4 s on 4 vCPUs (AMD EPYC).", "PBE0-D3(BJ) single points of the two unrelaxed fragments, in the DFT code (10 atoms): 7 s on 4 vCPUs (AMD EPYC)."]}